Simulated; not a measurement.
{"formula": "C14H26N2O12Zn", "space_group": "P-1", "property": "Seebeck coefficient against doping and temperature", "of": {"carriers": "holes"}, "method": {"name": "Boltzmann equation at a constant relaxation time, on r²SCAN's bands with spin–orbit coupling and without rVV10", "program": "The DFT code and BoltzTraP2 26.3.1", "known_error": "In our only tests with gaps over 1 eV in r²SCAN, on three oxides and TiCoSb, whose gaps reach 2.2 eV, it fell short of all 14 measured coefficients, typically by a third. Our checks add no k-points between the lines that a note describes, so a value can occasionally be off by several times what they show, above all where many bands cross near an edge, as in a supercell."}, "notes": ["Each mass is that of one parabolic band with as many holes and the same conductivity or Seebeck coefficient.", "The values without an axis are for grains of all orientations side by side. In so low a symmetry the axes are the conductivity's principal ones, which are found anew at each doping and temperature.", "While one sign of carrier conducts, the coefficient depends on how the relaxation time changes with energy, and not on its length. The second set of values has scattering in proportion to the density of states, which in doped crystals missed measurements by more, nearly always falling short, and sometimes had the wrong sign.", "The highest power factor is sought among the dopings of 10¹⁷ to 10²¹ per cm³ that give the coefficient the carriers' own sign, and leave the Fermi level within 0.5 eV of the gap.", "Doping only moves the Fermi level in the static crystal's bands, which is crude at 10²¹ per cm³. Phonon drag and polarons are left out, and whether the crystal can be so doped or so heated isn't calculated.", "The remaining notes are on the crystal's structure and ground state.", "The gap in r²SCAN+rVV10 is typically 20 to 30% too narrow, by our tests."], "caution": "Some of these results are doubtful; see the notes after them.", "structure": {"cell": {"a": 6.74, "b": 7.759, "c": 9.667, "alpha": 79.62, "beta": 86.19, "gamma": 71.97}, "sites": [["N", "2i", 0.0388, 0.8066, 0.188], ["H", "2i", 0.0759, -0.0158, 0.6957], ["H", "2i", 0.1064, 0.1851, 0.4752], ["H", "2i", 0.1223, 0.357, 0.299], ["H", "2i", 0.145, 0.5798, 0.0892], ["H", "2i", 0.2412, 0.0893, 0.1724], ["H", "2i", 0.2418, 0.1961, 0.0182], ["H", "2i", 0.3093, 0.7663, 0.8671], ["H", "2i", 0.3996, 0.8166, 0.997], ["H", "2i", 0.3815, 0.3817, 0.8395], ["H", "2i", 0.4022, 0.9058, 0.4069], ["H", "2i", 0.4176, 0.3694, 0.6092], ["H", "2i", 0.4463, 0.1739, 0.8128], ["H", "2i", 0.5016, 0.0537, 0.3318], ["Zn", "1a", 0, 0, 0], ["C", "2i", 0.0081, 0.5638, 0.4348], ["C", "2i", 0.0293, 0.1317, 0.6916], ["C", "2i", 0.047, 0.2465, 0.5676], ["C", "2i", 0.0787, 0.5009, 0.3082], ["C", "2i", 0.0923, 0.6254, 0.1888], ["C", "2i", 0.3972, 0.6462, 0.6458], ["C", "2i", 0.4527, 0.4946, 0.5625], ["O", "2i", 0.1497, 0.1591, 0.0936], ["O", "2i", 0.2923, 0.8652, 0.9237], ["O", "2i", 0.3512, 0.6036, 0.774], ["O", "2i", 0.4005, 0.8045, 0.5879], ["O", "2i", 0.4038, 0.2521, 0.8855], ["O", "2i", 0.4225, 0.9728, 0.3131]], "relaxed_in": "r²SCAN+rVV10", "starting_structure": "a measured one from the Crystallography Open Database"}, "values": {"net_doping_per_cm3": [1e+18, 1e+19, 1e+20, 1e+21], "seebeck_coefficient_microvolt_per_K": {"300 K": [687, 488, 289, 81], "600 K": [711, 513, 313, 98], "900 K": [734, 536, 336, 131]}, "seebeck_coefficient_with_scattering_by_density_of_states_microvolt_per_K": {"300 K": [645, 446, 248, 44], "600 K": [689, 491, 291, 78], "900 K": [716, 517, 318, 112]}, "seebeck_coefficient_by_axis_microvolt_per_K": {"best conducting": {"300 K": [687, 488, 290, 81], "600 K": [710, 512, 312, 96], "900 K": [730, 531, 332, 125]}, "second": {"300 K": [688, 490, 291, 83], "600 K": [713, 515, 315, 101], "900 K": [738, 540, 340, 134]}, "third": {"300 K": [679, 481, 282, 73], "600 K": [709, 510, 310, 98], "900 K": [745, 546, 348, 150]}}, "conductivity_over_relaxation_time_1e18_per_ohm_m_s": {"300 K": [0.0017, 0.017, 0.17, 1.1], "600 K": [0.00081, 0.0081, 0.079, 0.59], "900 K": [0.00053, 0.0053, 0.052, 0.41]}, "conductivity_over_relaxation_time_by_axis_1e18_per_ohm_m_s": {"best conducting": {"300 K": [0.0027, 0.027, 0.26, 1.8], "600 K": [0.0013, 0.013, 0.12, 0.92], "900 K": [0.00082, 0.0082, 0.08, 0.62]}, "second": {"300 K": [0.002, 0.02, 0.19, 1.3], "600 K": [0.00095, 0.0095, 0.092, 0.7], "900 K": [0.00063, 0.0063, 0.061, 0.49]}, "third": {"300 K": [0.00046, 0.0046, 0.044, 0.28], "600 K": [0.00021, 0.0021, 0.02, 0.15], "900 K": [0.00014, 0.0014, 0.013, 0.1]}}, "fermi_level_below_the_valence_band_top_eV": {"300 K": [-0.17, -0.11, -0.05, 0.02], "600 K": [-0.38, -0.26, -0.14, -0.01], "900 K": [-0.6, -0.42, -0.24, -0.04]}, "conductivity_mass_in_electron_masses": {"300 K": [16, 16, 17, 25], "600 K": [35, 35, 36, 48], "900 K": [53, 53, 55, 70]}, "seebeck_mass_in_electron_masses": {"300 K": [4.5, 4.5, 4.3, 2.8], "600 K": [2.7, 2.7, 2.6, 1.8], "900 K": [2.2, 2.1, 2.1, 1.7]}, "highest_power_factor_over_relaxation_time_1e10_W_per_m_K2_s": {"300 K": 1.7, "600 K": 1.0, "900 K": 0.88}, "doping_at_that_power_factor_per_cm3": {"300 K": 3e+20, "600 K": 3e+20, "900 K": 4e+20}, "seebeck_coefficient_at_that_power_factor_microvolt_per_K": {"300 K": 202, "600 K": 203, "900 K": 204}, "gap_of_these_bands_eV": 2.88}, "ground_state": {"method": "r²SCAN+rVV10", "program": "dft", "energy_above_hull_meV_per_atom": 115, "magnetic_order": "none"}, "notes_on_the_results": {"notes": ["The holes are so heavy that they may hop rather than move in bands, which the calculation assumes.", "The bands have a gap of 2.88 eV, against a gap of 2.89 eV without spin–orbit coupling.", "Within 0.3 eV of their top, the valence bands have maxima at the zone-boundary point k = (0.5, 0, 0.5) (one valley). Here k is in the reciprocal axes of the conventional cell. Valleys with a barrier of under 15 meV between them count as one. Where two bands cross, the interpolation can make the crossing look like a valley.", "The sums count the calculated bands' states within 1.2 eV of the band edges, with BoltzTraP2's limit on the Fermi function's argument (fd._FD_XMAX) set to 60. For the second set, our script finds the mean squared velocity at each energy in bins of 0.005 meV, on up to eight randomly shifted k-meshes.", "BoltzTraP2 interpolated the bands from 333 k-points that symmetry leaves distinct, and misses further points near the edges by about 1 meV. The crystal's lattice planes lie up to 9.5 Å apart, so each k-point near a band edge was put on a line of 12 across the zone, at right angles to those planes. As a check, the sums were repeated with lines of half as many, and with a Fourier series that is smoother from one line to the next, each time with other random shifts. That changes the given tables of Seebeck coefficients and conductivities by 1% or less, with a coefficient's size taken as at least 86 μV/K and at most 500.", "The remaining notes are on the crystal's structure and ground state.", "Its volume ends 6% smaller than in the measured structure from which it began. The calculation leaves out thermal and zero-point expansion."]}, "run_times": {"this_property": ["r²SCAN single point, 2 runs (55 atoms): 9 s (24 k-points) and 21 s (90 k-points) on 16 vCPUs (AMD EPYC).", "r²SCAN single point with band energies, 2 runs (55 atoms, 24 k-points): 17 s (bands at 59 k-points) and 23 s (bands at 107 k-points) on 16 vCPUs (AMD EPYC).", "r²SCAN+SOC single point with band energies, 2 runs (55 atoms, 24 k-points): 76 s (bands at 46 k-points) and 91 s (bands at 101 k-points) on 16 vCPUs (Intel Xeon).", "r²SCAN+SOC single point with band energies, 2 runs (55 atoms, 24 k-points, bands at 116 k-points): 2.8 to 3.6 min each on 16 vCPUs (Intel Xeon).", "BoltzTraP2, band interpolation and Boltzmann transport, 3 runs (55 atoms, 14 bands): from 15 s (168 irreducible k-points) to 16 s (333 irreducible k-points) on 4 vCPUs (Intel Xeon), summing to 46 s.", "BoltzTraP2, band interpolation and search for valleys (55 atoms, 14 bands, 107 irreducible k-points): 3 s on 4 vCPUs (Intel Xeon).", "Together these used 2.8 vCPU-hours."]}}